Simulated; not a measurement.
{"formula": "La3ZnGaSe7", "space_group": "P6_3", "property": "point defect", "of": {"defect": "Li on Zn's site"}, "method": {"name": "HSE06 supercell at one k-point, with the atoms held where r²SCAN+rVV10 left them after a search in PBEsol, and corrected for its size", "program": "VASP 6.6.1, with our DFT code for the band gap and the permittivities, and pydefect 0.10.1 for the correction"}, "notes": ["Charges from +1 to −1 were calculated, in a supercell of 48 atoms whose images lie 10.6 Å apart. There, at one mean-value k-point, away from Γ, VASP relaxed ten defect structures with PBEsol, and then, with r²SCAN+rVV10, the best at each charge that the defect held. A relaxation stops, often at its first step in the second functional, once it is predicted to gain under 4 meV more in the first or 8 meV in the second, and that gain is counted. One that runs out of steps may have up to 50 meV left. The size correction (after Kumagai and Oba) uses a static permittivity of 15.5 to 16.6 by axis.", "Only the nearest neighbours are listed, so longer bonds may be left out.", "The remaining notes are on the crystal's structure and ground state.", "The gap in r²SCAN+rVV10 is typically 20 to 30% too narrow, by our tests."], "caution": "Some of these results are doubtful; see the notes after them.", "values": {"host_band_gap_eV": 2.45, "stable_charges": [0, -1], "transition_levels": [{"charges": "0/-1", "above_valence_band_eV": 0.03, "below_conduction_band_eV": 2.42, "kind": "shallow acceptor"}]}, "structure": {"cell": {"a": 10.616, "c": 6.366}, "sites": [["La", "6c", 0.1458, 0.3744, 0], ["Zn", "2a", 0, 0, 0.4359], ["Ga", "2b", "1/3", "2/3", 0.5872], ["Se", "2b", "1/3", "2/3", 0.2146], ["Se", "6c", 0.0934, 0.5736, 0.7328], ["Se", "6c", 0.1007, 0.2547, 0.4677]], "relaxed_in": "r²SCAN+rVV10", "starting_structure": "a guess, made by putting other elements into another crystal's structure, and relaxing or resizing it with learned potentials"}, "ground_state": {"method": "r²SCAN+rVV10", "program": "our DFT code", "energy_above_hull_meV_per_atom": 0, "magnetic_order": "none"}, "notes_on_the_results": {"notes": ["VASP then ran HSE06 on three of the defect's structures and on the perfect cell, with the atoms held. Those are the states that were stable in r²SCAN or might become so, and the hybrid hasn't tested any other charge. The valence-band top is the perfect cell's highest level, moved by r²SCAN's step from its k-point to the true top, and the gap of 2.5 eV is HSE06's by our DFT code.", "As the Fermi level rises through the gap, the defect's charge goes from 0 to −1. (0/−1) is shallow: no deeper state of its hole was found, and a hydrogen-like model with a calculated band mass of 0.59 free-electron masses binds it by roughly 0.032 eV. No positive state was found to be stable in the gap.", "Counting from the valence-band top, the study from r²SCAN+rVV10's energies, in the same gap, has (0/−1) shallow, about 0.032 eV from the valence-band top by a hydrogen-like model.", "At a charge of −1, it has 3 Se at 2.46 to 2.49 Å and 1 Zn at 2.88 Å, where Zn had 3 Se at 2.37 Å, and lies 0.6 Å off the site.", "Much of the conduction-band bottom lies on La, whose 4f levels r²SCAN+rVV10 misplaces, so the defect's levels are less sure than usual.", "These further numbers aren't settled. Another state at a charge of 0 isn't counted, since some of the charge is in a band. If it is counted, then by HSE06's own states, at 0 and −1, (0/−1) lies 0.05 eV above the valence-band top. The energy of so spread a hole depends on the cell. At its one k-point, the perfect crystal's highest filled level lies 0.19 eV below the valence-band top, and the hole gains up to 0.11 eV by exchange with itself.", "A shallow level's depth isn't the hybrid's own, since the model takes its mass and permittivity from the study in r²SCAN. HSE06 often makes so wide a gap too narrow, by a few tenths of an eV or, in the widest, by over 2 eV, so levels may lie further from one edge or both than is given, and one just inside the true gap may be missed."], "on_the_method": {"known_error": "Only two deep acceptors' levels were checked, which were 0.06 and 0.13 eV deeper than measured."}}, "run_times": {"this_property": ["Our DFT code, r²SCAN single point (24 atoms, 36 k-points): 31 s on 4 vCPUs (AMD EPYC).", "Our DFT code, r²SCAN single point (24 atoms, 96 k-points): 16 s on 16 vCPUs (AMD EPYC).", "Our DFT code, r²SCAN single point with band energies, 2 runs (24 atoms, 36 k-points): 29 s (bands at 37 k-points) and 53 s (bands at 55 k-points) on 16 vCPUs (AMD EPYC).", "Our DFT code, r²SCAN single point with band energies, 2 runs (24 atoms): 40 s (36 k-points, bands at 6 k-points) and 63 s (45 k-points, bands at 4 k-points) on 4 vCPUs.", "Our DFT code, HSE06 single point with band energies (24 atoms, 36 k-points, bands at 3 k-points): 8.3 min on 32 vCPUs (Intel Xeon).", "Our DFT code, r²SCAN DFPT Γ-point phonons, permittivity and Born charges with their ground state (24 atoms, 45 k-points, further k-points of its own for the field's response): 7.8 min on 16 vCPUs (Intel Xeon).", "pydefect, finite-size charge corrections, 17 runs: 2 to 3 s each on 4 vCPUs, summing to 39 s.", "Its runs, timed or not, include those on the perfect crystal, and the semilocal search for the defect's structures."]}}